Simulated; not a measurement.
{"formula": "C16H12Cl2O2", "space_group": "P-1", "property": "effective masses", "method": {"name": "r²SCAN+rVV10 without spin–orbit coupling or phonons, as the bare bands' conductivity masses, averaged over each edge's carriers at 300 K", "program": "The DFT code and BoltzTraP2 26.3.1"}, "notes": ["A carrier's mass is the harmonic mean over directions.", "The distance to the next band is the least at one k-point, among the states within 0.1 eV of the edge.", "A density-of-states mass gives the effective density of states at 300 K, and can lie under the conductivity mass where a band isn't parabolic.", "Coordinates of k are in the reciprocal axes of the conventional cell.", "The remaining notes are on the crystal's structure and ground state.", "In a crystal of molecules, the gap in r²SCAN+rVV10 was typically 35 to 45% narrower than by G₀W₀ in our tests."], "values": {"electron_mass_mₑ": 14, "electron_masses_by_direction_mₑ": {"at 16° from c": 9.5, "at 16° from [11−1]": 14, "at 22° from [1−10]": 27}, "electron_density_of_states_mass_mₑ": 9.4, "effective_density_of_conduction_states_at_300_K_per_cm3": 7.2e+20, "conduction_bottom_at": "near k = (0.13, −0.02, 0.4)", "distance_to_the_next_conduction_band_eV": 0.01, "hole_mass_mₑ": 8.4, "hole_masses_by_direction_mₑ": {"at 12° from the normal to the bc plane": 4.2, "at 13° from b": 13, "at 12° from c": 25}, "hole_density_of_states_mass_mₑ": 8.5, "effective_density_of_valence_states_at_300_K_per_cm3": 6.3e+20, "valence_top_at": "near k = (0.48, 0.33, 0.2)", "distance_to_the_next_valence_band_eV": 0.0}, "structure": {"cell": {"a": 7.096, "b": 9.871, "c": 9.87, "alpha": 85.98, "beta": 73.95, "gamma": 69.32}, "sites": [["C", "2i", 0.0754, 0.254, 0.2356], ["C", "2i", 0.0766, 0.2216, 0.6218], ["C", "2i", 0.0815, 0.2537, 0.0782], ["C", "2i", 0.1019, 0.993, 0.3067], ["C", "2i", 0.1167, 0.9691, 0.6518], ["C", "2i", 0.1406, 0.7413, 0.3409], ["C", "2i", 0.1458, 0.7307, 0.884], ["C", "2i", 0.1705, 0.7087, 0.726], ["C", "2i", 0.1901, 0.3299, 0.9643], ["C", "2i", 0.2036, 0.1029, 0.2721], ["C", "2i", 0.2045, 0.0773, 0.6167], ["C", "2i", 0.2294, 0.8477, 0.305], ["C", "2i", 0.2443, 0.816, 0.9435], ["C", "2i", 0.2584, 0.1676, 0.9599], ["C", "2i", 0.2573, 0.8155, 0.6348], ["C", "2i", 0.3022, 0.6557, 0.9635], ["H", "2i", 0.103, 0.3902, 0.8917], ["H", "2i", 0.1466, 0.3047, 0.5947], ["H", "2i", 0.1448, 0.888, 0.0332], ["H", "2i", 0.2213, 0.1155, 0.883], ["H", "2i", 0.2409, 0.6292, 0.3413], ["H", "2i", 0.2429, 0.6177, 0.0667], ["H", "2i", 0.291, 0.3781, 0.9909], ["H", "2i", 0.3727, 0.0479, 0.5865], ["H", "2i", 0.3601, 0.8531, 0.8708], ["H", "2i", 0.3975, 0.8208, 0.277], ["H", "2i", 0.4058, 0.108, 0.9832], ["H", "2i", 0.4541, 0.5862, 0.9023], ["O", "2i", 0.3888, 0.0722, 0.2613], ["O", "2i", 0.4338, 0.7788, 0.5581], ["Cl", "2i", 0.1641, 0.3827, 0.29], ["Cl", "2i", 0.3212, 0.5298, 0.6593]], "relaxed_in": "r²SCAN+rVV10", "starting_structure": "a measured one from the Crystallography Open Database"}, "ground_state": {"method": "r²SCAN+rVV10", "program": "dft", "energy_above_hull_meV_per_atom": 299, "magnetic_order": "none"}, "notes_on_the_results": {"notes": ["The remaining notes are on the crystal's structure and ground state.", "Its volume ends 6% smaller than in the measured structure from which it began. The calculation leaves out thermal and zero-point expansion."], "on_the_method": {"known_error": "We have no test on crystals of molecules or on bands as narrow as its electrons' and holes', whose masses depend strongly on the functional, and whose real carriers often hop as small polarons."}}, "run_times": {"this_property": ["r²SCAN+rVV10 single point with band energies, 6 runs (64 atoms, 18 k-points): from 7 s (bands at 2 k-points) to 81 s (bands at 320 k-points) on 16 vCPUs, summing to 3.9 min.", "BoltzTraP2, band interpolation and Boltzmann transport (64 atoms, 6 bands, 409 irreducible k-points): 4 s on 4 vCPUs (Intel Xeon).", "Together these used 62 vCPU-minutes."]}}